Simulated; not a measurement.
{"formula": "Cs2TaI5Cl", "space_group": "I4mm", "property": "magnetic ground state among collinear orders", "method": {"name": "r²SCAN+rVV10", "program": "dft", "known_error": "On insulators without a U in our tests, it told rightly whether a magnet has a net moment or is an antiferromagnet in 124 of 135, missed measured ordered moments by 0.4 μB on average, and gave an order to 9 of 22 that really have none. Its competing phases and elements may have used any of our builds. Put on one zero, their energies agreed within 0.13 meV per atom in nine of ten, but about one magnetic run in fifty ended in another state."}, "notes": ["The moments are spins alone, and a site's is that within a sphere whose radius is about 0.4 of its atom's shortest bond. That holds only a third to three quarters of a 4d or 5d ion's spin.", "The values with spin–orbit coupling rest on a further run, with no atom moved and the spins started along c. All the others leave it out.", "Without a U, the gap in r²SCAN+rVV10 of a compound with moments on an open d shell can be several times too narrow.", "The magnetic orders were compared without spin–orbit coupling, which is strong on Ta, and can change which is lowest."], "caution": "Some of these results are doubtful; see the notes after them.", "values": {"magnetic_order": "antiferromagnetic", "kind_of_order_is_decided_in_this_method": true, "net_moment_μB_per_formula_unit": 0.0, "site_moments_μB": {"Ta": [0.51, -0.51]}, "with_spin_orbit": {"sizes_of_spin_moments_μB": {"Ta": 0.49}}, "without_it_on_the_same_k_points": {"sizes_of_spin_moments_μB": {"Ta": 0.51}}, "list_of_orders": [{"order": "the ground state's order (spins opposed in half of the Ta–Ta pairs at 7.94 Å)", "energy_meV_per_magnetic_atom": -7.6}, {"order": "parallel spins", "energy_meV_per_magnetic_atom": 0}, {"order": "spins opposed in all of the Ta–Ta pairs at 7.94 Å", "energy_meV_per_magnetic_atom": 0.1}, {"order": "no moments", "energy_meV_per_magnetic_atom": 334}]}, "structure": {"cell": {"a": 8.266, "c": 10.747}, "sites": [["Cs", "4b", 0, 0.5, 0], ["Ta", "2a", 0, 0, 0.2451], ["I", "2a", 0, 0, 0.5028], ["I", "8c", 0.2414, 0.2414, 0.25], ["Cl", "2a", 0, 0, 0.0265]], "relaxed_in": "r²SCAN+rVV10", "starting_structure": "a calculated one from the Alexandria database"}, "ground_state": {"method": "r²SCAN+rVV10", "program": "dft", "energy_above_hull_meV_per_atom": 2}, "notes_on_the_results": {"notes": ["By their coarse meshes of k-points, the list's energies can be several meV off.", "Spins are opposed in half of the Ta–Ta pairs at 7.94 Å and in all at 8.27 Å. The spins form alternating (110) layers, 5.8 Å apart. With its spins parallel, the net moment is 1.00 μB per formula unit, which counts the spin outside the spheres too.", "This is the lowest state found from four collinear starts. The list's distances and energies, per Ta, are from rougher runs with fewer k-points, on the structure relaxed from parallel spins. With the two compared states relaxed and with the full k-points, this state lies 7.6 meV per Ta below parallel spins. In the list, the state at +334 is a metal."]}}